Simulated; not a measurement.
{"formula": "Tl2UO2Cl4", "space_group": "C2/m", "property": "spin–orbit splittings at the band edges", "method": {"name": "r²SCAN with spin–orbit coupling", "program": "dft", "known_error": "In our tests on 11 semiconductors with no atom heavier than tellurium, r²SCAN's split-off energies were typically 5% under the measured ones (in Carrier and Wei, arXiv:cond-mat/0403409), while its gaps are usually too narrow, and its spin splittings have had only one test against measurement (Sakano et al., arXiv:1205.3005)."}, "notes": ["The bands, and so the gap, were made self-consistent with spin–orbit coupling, with no atom moved.", "The crystal has an inversion, which with time reversal keeps every level twofold, so no band's spins are split.", "Coordinates of k are in the reciprocal axes of the conventional cell.", "The remaining notes are on the crystal's structure and ground state.", "Where empty 5f levels set the gap, that in r²SCAN+rVV10 can be far narrower than a hybrid functional's, and we haven't tested it against measurement.", "With spin–orbit coupling a gap in r²SCAN+rVV10 is usually too narrow, so it needn't be nearer the real one than the gap without."], "values": {"r²SCAN_gap_without_the_coupling_eV": 2.14, "r²SCAN_gap_with_the_coupling_eV": 1.89, "valence_top_at": "near k = (1, 0, −0.42)", "conduction_bottom_at": "zone-boundary point k = (0.5, 0.5, −0.5)", "valence_spin_splitting_meV": 0, "valence_spin_splitting_coefficient_α_eV_Å": 0, "conduction_spin_splitting_meV": 0, "conduction_spin_splitting_coefficient_α_eV_Å": 0}, "structure": {"cell": {"a": 11.145, "b": 7.411, "c": 5.449, "beta": 99.65}, "sites": [["Tl", "4i", 0.3347, 0, 0.6886], ["U", "2a", 0, 0, 0], ["O", "4i", 0.1239, 0, 0.2528], ["Cl", "8j", 0.1102, 0.2608, 0.7835]], "relaxed_in": "r²SCAN+rVV10", "starting_structure": "a calculated one, made by putting other elements into a structure from the Materials Project or the Crystallography Open Database and relaxing it with the learned potential PET-OMat"}, "ground_state": {"method": "r²SCAN+rVV10", "program": "dft", "energy_above_hull_meV_per_atom": 0, "magnetic_order": "none"}, "notes_on_the_results": {"notes": ["Without the coupling, neither edge is a threefold level that lies clear of the other bands, so no split-off energy is given."]}, "run_times": {"this_property": ["r²SCAN single point, 2 runs (9 atoms): 10 s (48 k-points) and 22 s (192 k-points) on 4 vCPUs (Intel Xeon).", "r²SCAN single point with band energies, 2 runs (9 atoms, 48 k-points): 17 s (bands at 34 k-points) and 21 s (bands at 97 k-points) on 4 vCPUs (Intel Xeon).", "r²SCAN+SOC single point with band energies (9 atoms, 48 k-points, with a search for the band edges over many further k-points): 8 s on 16 vCPUs (AMD EPYC).", "Together these used 6.8 vCPU-minutes."]}}